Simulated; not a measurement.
{"film": "CoSi", "face": "CoSi(100)", "precursor": "Co(iPr-dad)2", "co_reactants": ["SiCl4", "H2"], "abbreviations": {"iPr-dad": "1,4-diisopropyl-1,4-diazabutadiene, C8H16N2"}, "about": "A calculated cycle of thermal atomic layer deposition (ALD), in growth on one face of the film itself, so it says nothing of nucleation on another material. Its values are calculated, and use a measurement only where they say so. The precursor and the process may never have been tried, and volatility wasn't calculated. * marks an adsorbed species, (g) a gas and (s) a solid. Formulas show which atoms are joined, and no multiple bonds.", "caveat": "In rev-vdW-DF2's tests of this slab with Cl, CO and an adatom, a finer k-mesh than the energies' moved an energy of adsorption by up to 0.008 eV (0.5%), a wider cell (where the site was the same) by 0.005 eV (0.3%), and more held layers by 0.01 eV (0.7%), where the percentages are of those energies' mean size. The clean slab has no moment in rev-vdW-DF2, but r²SCAN+rVV10 has a magnetic state that is 20 meV an atom lower, which isn't used.", "series": ["Thermal ALD on CoSi(100) with SiCl4 and then H2, in which the metal's precursor changes", "Thermal ALD on CoSi(100) from Co(iPr-dad)2, in which the co-reactant changes", "Thermal ALD from Co(iPr-dad)2 and SiCl4 and then H2, in which the film or its face changes"], "conditions": "Co(iPr-dad)2 at 10 Pa for 2 s, then SiCl4 at 100 Pa for 10 s, then H2 at 100 Pa for 10 s, each followed by 5 s in vacuum.", "method": {"slab": "The slab was cut from the crystal at rev-vdW-DF2's lattice (a = 4.419 Å), and is 7.5 Å thick, with its lowest 50% of atoms held and Co and Si outermost. In rev-vdW-DF2 it had the lowest surface energy, by only 1 to 3%, of 29 endings of 6 low-index faces that aren't polar, each in its smallest cell, at chemical potentials midway between those of the film's equilibria with its two neighbouring solids.", "dft": "Plane-wave PAW DFT in our DFT code. Each adsorbed fragment and each step was calculated alone on a slab about 11 to 14 Å wide. Learned potentials proposed poses and paths, and rev-vdW-DF2 gave the structures and the adsorbates' harmonic vibrations. r²SCAN+rVV10, optB88-vdW and RPBE are single points on those. optB88-vdW is close kin to rev-vdW-DF2, so their agreement shows little. RPBE has no dispersion, and can leave a molecule unbound on those structures, which acts as a false barrier to its landing, so its kinetics means little for bulky precursors. r²SCAN+rVV10 would make this slab a magnet, so for states with a moment it ran without spin, and rev-vdW-DF2's change with spin was added. ", "network": "The steps were listed by rule: the loss of each ligand, the scissions of small fragments, chosen transfers of H and of ligands, and the ways to volatile products. A step outside that list may be faster. A metal complex or silane that any of our cycles doses is taken only in the pose in which it lands, even where a step makes it on the face. Some have a form that is lower by 0.2 to about 2 eV, so such a step can be far too slow. A larger ligand breaks down only by the one or two routes that a rough search with the learned potential PET-MAD found easiest, and takes H in one order. That choice matters: for one Ru precursor, adding other cycles' carbon fragments cut the growth 7 to 600 times, and the precursor's own deposition thousands of times.", "rates": "Harmonic transition-state theory, on the adsorbates' own modes less a saddle's lowest, with those under 50 cm⁻¹ raised to that, and ideal gases with their full entropy. There's no tunnelling, and equivalent paths count once. Diffusion and a molecule's landing in its adsorbed state are assumed to have no barrier. An atom joins or leaves a solid, with no barrier, as a bare adatom. On a flat face a lone one usually lies well above the solid, so the last ligand may leave more easily at a real step or island. A metal atom can also do so with one of the face's O, as at a kink, and in a further run with one halogen. Either can give etching, which may or may not be real. Where DFT's layers of a compound film's own elements, or of Al or Zn, gather into islands, atoms also pass straight between those and the solids, which can speed etching as well as growth, though a step's values are a lone adatom's. Other atoms first have to leave theirs.", "simulation": "Our own mean-field rate equations, with 15 sites a nm² and nothing fitted to measurements, ran from the clean face for up to 100 cycles. Residues can go on building up for thousands, so even a growth that isn't marked as still changing may later fall, or stop. By-products never return, one with a metal, Si or B but no C or H leaves no faster than its vapour pressure in that functional allows (where it isn't also a reactant, and the calculated solids and 100 Pa of O2 can make it up; RPBE's is often many powers of ten above the others', and can give false etching), and the face keeps its structure. In a cycle, residues stay on top and block the face, and a solid that their chemical potentials favour is only noted. The precursor was also run by itself, on the steps that all its cycles on this face share, and once more with its metal's carbides, nitrides, oxides and phosphides free to grow and one atomic layer of the film within reach. Any carbon of its own can also become graphite, with no barrier, in a third such run, and in no other. In those three its own O, and its N except on a nitride, are crowded as its other fragments are. No other solid has a surface of its own, so the model can miss the growth of an oxide that ends a real window. The cycles ended sooner only where they repeated exactly, or were very slow to integrate. Any others are marked as still changing if their deposit varied by over 5% plus 0.005 atoms a nm² in the last 30, unless they swing. A swing's mean can depend on the time steps. The metal and each calculated compound of the film's two elements can grow, with no barrier to nucleation or to mixing, though a bare metal atom reaches a compound only through its pure solid, and one atomic layer of the earlier film can react in each cycle, or in the whole of a reactant's run by itself. Many windows rest on that depth. Si or B that nothing takes up stays adsorbed, so its dose limits itself by assumption. Bare foreign adatoms that are under 1e-20 a site name no solid, unless the face also holds islands of them, or bare carbon chains.", "crowding": "A fragment's binding weakens as in DFT's layers of it, or of one with the same two or more atoms other than H, and steeply beyond the densest, which a small cell can make too sharp for a large ligand. Any other, and NH3, is raised by the layer's spreading pressure times its van der Waals footprint, and if it's volatile by at most its binding. Any attraction in DFT's layers is left out, unless single atoms gather into islands. A gas with a calculated vapour pressure counts as volatile above 1e-4 Pa, a sharp switch that can itself start or stop the growth. Only this cycle's own layers lend their curves, so another cycle on this face may crowd the same fragment differently. A molecule that may lie on top of the layer takes almost no room, so one that evaporates slowly can pile up past a layer. A metal complex's saddle is raised as its reactants are, and any other by the mean of its two sides. There are no hydrogen bonds between unlike species, so NH3 and H2O are hindered too much. In 5678 of our rev-vdW-DF2 calculations of a fragment or a saddle in a layer of another, made after this rule was chosen, the mean rise was 0.52 eV, and 0.80 eV by this rule, whose mean error was 0.50 eV (77% of the rises' mean size). 40% of those layers were of O, CO, Cl or F, and 75% on pure metals. A full layer can jam, since a step's products need their whole size in it, which can give a false lack of growth. Growth can be very sensitive to those sizes: making one residue 7% smaller cut one cycle's a hundredfold, and giving fragments that differ only in H their own sizes, in place of one, moved some onsets by over 200 K, in several functionals alike. The model also assumes that H crowds only H, that bare metal atoms crowd only each other, that a co-reactant's own O, N, halogen, Si, B, Al or Zn species crowd only each other (but for O beside a halide or oxide precursor), and that all the rest crowd each other. In DFT's layers those groups do crowd each other. The assumption stands in for a real layer's defects and for reactions on top of it, so the groups' amounts can add up to more than a real face holds. One further run has a single group. Where a layer was calculated in two cells, and its lone fragment binds more strongly in the wider one than in the narrower, that gain is left out, as is any smaller repulsion."}, "checks_against_measurements": ["This model missed our pass mark against published processes (70% of each outcome right, and temperatures within 50 K, better than guessing their median and 75% in order). So did an earlier version, whose cases guided its changes. It ran at its own doses, on flat faces, and is fitted to no case, but wasn't built blind to any. Growth counted, self-limited or not, at any temperature that the paper tried, unless one foreign solid stayed favoured. The figures are rev-vdW-DF2's. Its new cases are too few for a pass. Of 6 processes that grew the metal, it grew it in 3, but all of those are just old cases with one more dose. In 6 that grew an oxide or a nitride, it grew no metal, but nothing else either. For 7 precursors, its temperatures of decomposition were a mean 219 K from the published ones (42% of the absolute temperature; +162 K with its sign), or 120 K (23%; +40 K) if their carbon can become graphite, against 85 K for guessing their median. Many of the published ones are only upper bounds, and one is disputed. On the old cases, which are no test of the changes, it grew the metal in 19 of the 24 that did (RPBE in 4, and rev-vdW-DF2 in 2 if every adsorbate crowds every other), and wrongly in 3 of the 11 that didn't. It was off by 78 K (16%; +58 K) in 18 lowest reported temperatures of growth, against 47 K for guessing, and by 267 K (50%; +255 K) in 8 of decomposition, or 126 K (24%; +37 K) with graphite, against 86 K. Temperatures outside 50 to 650 °C count as those ends, and without graphite 9 of the 15 precursors didn't decompose below 650 °C. Most of the processes that grew the metal burn the ligands of Ru, Rh or Ir, and none confirms the model's growth from a chloride, or of a silicide or an aluminide.", "Against the tabulated enthalpies of 26 whole reactions of 12 precursors (halides, carbonyls and RuO₄), for each molecule of precursor, the mean absolute error was 1.57 eV (47% of the mean size) in rev-vdW-DF2, 1.59 (47%) in r²SCAN+rVV10, 1.94 (57%) in optB88-vdW and 1.76 (52%) in RPBE. Every one was too far uphill in every method, so the methods' spread doesn't show this error. VASP repeated three of them in all but RPBE, and was a further 0.05 to 0.36 eV uphill (2% to 13% of the error). In rev-vdW-DF2, 93 differences between them of over 0.3 eV (5.1 on average) were 15% off, and 95% had the right sign. So rev-vdW-DF2 missed our pass mark (0.5 eV and 15%). For 3 that burn two precursors' ligands, the mean absolute error was 5.53 eV (8.9% of the mean size) in rev-vdW-DF2, 4.46 (7.1%) in r²SCAN+rVV10, 5.67 (9.1%) in optB88-vdW and 4.88 (7.8%) in RPBE. So rev-vdW-DF2 missed our pass mark (the same).", "Against 15 barriers of small molecules on Ru, Rh, Ir and NiAl, derived from measurements (three are those of functionals that match molecular beams, one of them RPBE), the mean absolute error was 0.41 eV (46% of the mean size) in rev-vdW-DF2, 0.50 (55%) in r²SCAN+rVV10, 0.35 (39%) in optB88-vdW and 0.16 (18%) in RPBE. On average rev-vdW-DF2 put the 7 from the gas 0.56 eV (77%) too low, the 5 splittings on the surface 0.29 eV (31%) too low and the 3 recombinations 0.28 eV (22%) too high. In rev-vdW-DF2, 29 differences between them of over 0.2 eV (0.87 on average) were 58% off, and 86% had the right sign. So rev-vdW-DF2 missed our pass mark (0.2 eV and 25%, with differences under 50% off and 85% right in sign). RPBE met it. Trends between faces are barely tested. No measured case had a halogen, a precursor or a large ligand, or was on Mo or a silicide.", "Against 9 binding energies of H, O and small molecules on Ru, Rh and Ir, derived from measurements, the mean absolute error was 0.33 eV (29% of the mean size) in rev-vdW-DF2, 0.49 (43%) in r²SCAN+rVV10, 0.33 (29%) in optB88-vdW and 0.29 (25%) in RPBE. In rev-vdW-DF2, all of them were too strong. RPBE's error is mostly that of NH₃ and two alkanes, which it binds too weakly or not at all. In rev-vdW-DF2, 7 differences between them of over 0.2 eV (0.61 on average) were 25% off, and 100% had the right sign. So rev-vdW-DF2 missed our pass mark (0.2 eV and 25%, with differences under 50% off and 85% right in sign). Trends between faces are barely tested. No measured case had a halogen, a precursor or a large ligand, or was on Mo or a compound."], "this_network": {"fragments": 91, "steps": {"with a saddle": 126, "with an estimated top": 1, "dropped, since a fragment of theirs falls apart by itself": 1}, "layers": 18}, "how_steps_are_given": "Each functional's list is the reaction energy and the barrier (electronic, in eV), and log10 of the rate constant per second at 200, 300 and 400 °C. All are for the bare face, and count from reactants that lie apart, so crowding changes them. A rate is the constant times each reactant's coverage, and a landing's is for one site at its dose's pressure. The bonds and the prefactor are rev-vdW-DF2's, and the prefactor goes with the electronic barrier at 300 °C. The lists of fastest steps rank only scissions, chosen transfers and desorption, and not additions or most other reverse steps, which may be faster.", "cycle": {"simulation": "rev-vdW-DF2's at 325 °C", "outcome": "self-limited growth", "its last cycle's balance for each Co atom, to two figures, without traces but with side reactions, which an endless supply of gas can make huge": "Co(iPr-dad)2(g) + 0.99 SiCl4(g) → 0.02 Co2Si(s) + 0.96 CoSi(s) + 3.6 CH3CHCH2(g) + 0.3 CH3CCH(g) + 0.086 C2H4(g) + 4 HCN(g) + 0.29 H2(g) + 3.9 HCl(g)", "route": "One closed route along that cycle's net flows, for one unit of CoSi. Others run beside it, so its net reaction needn't be the balance. On balance this route takes up no H2.", "net": {"reaction": "Co(iPr-dad)2(g) + SiCl4(g) → CoSi(s) + 4 CH3CHCH2(g) + 4 HCN(g) + 4 HCl(g)", "electronic energy, and free energy at 200, 300 and 400 °C with each gas at 1 bar, in eV": {"rev-vdW-DF2": [9.91, 1.0, -0.64, -2.27], "r²SCAN+rVV10": [11.28, 2.37, 0.73, -0.9], "optB88-vdW": [10.07, 1.16, -0.48, -2.11], "RPBE": [6.98, -1.94, -3.57, -5.2]}, "agreement": "The functionals disagree on the sign at 300 °C, where they differ by up to 4.30 eV, or 317% of its mean size.", "by_other_methods": {"about": "Enthalpy at 298 K, partly from measurement. The gases and the solid's free atoms are in each method, in Gaussians, with rev-vdW-DF2's vibrations. The atoms condense by their elements' measured enthalpies of sublimation (CRC Handbook, 2000), and a compound forms from its elements in rev-vdW-DF2. It has no spin–orbit coupling, whose lowering of a heavy atom would put deposition further downhill. No rate or simulation uses it. Against the tabulated enthalpies of 12 reductions of gaseous halides and oxides by H₂, the mean absolute error was 0.46 eV (20% of the mean size) in ωB97M-V, 0.55 (23%) in ωB97M(2) and 0.35 (15%) in CCSD(T). So ωB97M-V missed our pass mark (0.5 eV and 15%). On the 26 reactions by which the slabs' methods were checked, the mean absolute error was 0.72 eV (21% of the mean size) in ωB97M-V, 0.85 (25%) in ωB97M(2) and 0.32 (9.4%) in CCSD(T). On the 3 that burn ligands, the mean absolute error was 1.68 eV (2.7% of the mean size) in ωB97M-V, 1.68 (2.7%) in ωB97M(2) and 0.32 (2.1%) in CCSD(T) (on the 1 that gave a value). No scored case had Rh or Ir. The double hybrid ωB97M(2) can break down on Ni and Co complexes: it gives 4.0 eV for Ni(CO)4 → Ni + 4 CO, over twice CCSD(T)'s 1.9. No scored case had Co.", "enthalpy_at_25_°C_eV": {"ωB97M-V": 8.39, "ωB97M(2)": 8.37}}}, "doses": [{"dose": "Co(iPr-dad)2", "sum": "CoSi(s) + Co(iPr-dad)2(g) → Co2Si(s) + 4 HCN(g) + 4 CHCC* + 12 H2(g)", "steps": [{"step": "Co(iPr-dad)2(g) → Co(iPr-dad)2*", "rev-vdW-DF2": [-2.17, 0.0, 3.6, 3.6, 3.6], "r²SCAN+rVV10": [-2.12, 0.0, 3.6, 3.6, 3.6], "optB88-vdW": [-2.29, 0.0, 3.6, 3.6, 3.6], "RPBE": [0.75, 0.75, -14.5, -13.0, -11.9]}, {"step": "Co(iPr-dad)2* → Co(iPr-dad)* + iPr-dad*", "note": "Its top is the highest of several saddles.", "rev-vdW-DF2": [-2.52, 0.0, 13.0, 13.1, 13.1], "r²SCAN+rVV10": [-2.57, 0.0, 13.0, 13.1, 13.1], "optB88-vdW": [-2.24, 0.0, 13.0, 13.1, 13.1], "RPBE": [-2.08, 0.07, 12.7, 12.8, 12.9], "bonds_at_the_saddle": "Co–N 2.72 Å", "log10_prefactor": 13.1}, {"step": "Co(iPr-dad)* → Co(CH3CH(CH3)NCHCNCH(CH3)CH3)* + H*", "rev-vdW-DF2": [-0.04, 0.68, 8.5, 9.5, 10.2], "r²SCAN+rVV10": [-0.21, 0.62, 9.1, 10.0, 10.6], "optB88-vdW": [0.11, 0.73, 7.9, 9.0, 9.8], "RPBE": [0.23, 0.36, 11.7, 12.0, 12.2], "bonds_at_the_saddle": "C–H 1.60 Å", "log10_prefactor": 15.5}, {"step": "Co(CH3CH(CH3)NCHCNCH(CH3)CH3)* → Co* + CH3CH(CH3)NCHCNCH(CH3)CH3*", "rev-vdW-DF2": [0.6, 1.19, 0.8, 3.0, 4.6], "r²SCAN+rVV10": [0.74, -1.9, 0.8, 2.7], "optB88-vdW": [0.55, 1.09, 1.9, 3.9, 5.4], "RPBE": [0.45, 0.92, 3.7, 5.4, 6.6], "bonds_at_the_saddle": "Co–C 3.60 Å", "log10_prefactor": 13.5}, {"step": "iPr-dad* → CH3CH(CH3)NCHCNCH(CH3)CH3* + H*", "rev-vdW-DF2": [-0.22, 0.49, 9.8, 10.5, 11.0], "r²SCAN+rVV10": [-0.3, 0.52, 9.4, 10.2, 10.7], "optB88-vdW": [-0.2, 0.52, 9.5, 10.2, 10.7], "RPBE": [-0.13, 0.59, 8.7, 9.6, 10.2], "bonds_at_the_saddle": "C–H 1.48 Å", "log10_prefactor": 14.8}, {"step": "CH3CH(CH3)NCHCNCH(CH3)CH3* → CH3CH(CH3)NCCHNC(CH3)CH3* + H*", "times": "2", "rev-vdW-DF2": [0.49, 0.86, 4.4, 5.8, 6.8], "r²SCAN+rVV10": [0.51, 0.88, 4.2, 5.6, 6.6], "optB88-vdW": [0.55, 0.94, 3.6, 5.1, 6.2], "RPBE": [0.67, 1.05, 2.4, 4.1, 5.4], "bonds_at_the_saddle": "C–H 1.72 Å", "log10_prefactor": 13.3}, {"step": "CH3CH(CH3)NCCHNC(CH3)CH3* → CH3CH(CH3)NCCHN* + CH3CCH3*", "times": "2", "rev-vdW-DF2": [0.17, 1.3, 0.8, 3.1, 4.8], "r²SCAN+rVV10": [-0.01, 1.5, -1.4, 1.3, 3.2], "optB88-vdW": [0.18, 1.11, 2.8, 4.8, 6.2], "RPBE": [0.09, 0.84, 5.6, 7.1, 8.2], "bonds_at_the_saddle": "C–N 2.13 Å", "log10_prefactor": 14.5}, {"step": "CH3CH(CH3)NCCHN* → CH3C(CH3)NCCHN* + H*", "times": "2", "rev-vdW-DF2": [0.51, 1.0, 3.2, 4.9, 6.0], "r²SCAN+rVV10": [0.49, 0.98, 3.5, 5.1, 6.2], "optB88-vdW": [0.61, 1.13, 1.9, 3.7, 5.1], "RPBE": [0.68, 1.2, 1.2, 3.2, 4.6], "bonds_at_the_saddle": "C–H 1.68 Å", "log10_prefactor": 13.7}, {"step": "CH3C(CH3)NCCHN* → CH3C(CH2)NCCHN* + H*", "times": "2", "rev-vdW-DF2": [0.11, 0.58, 7.4, 8.3, 8.9], "r²SCAN+rVV10": [0.13, 0.58, 7.3, 8.3, 8.9], "optB88-vdW": [0.13, 0.64, 6.8, 7.8, 8.5], "RPBE": [0.29, 0.78, 5.3, 6.5, 7.5], "bonds_at_the_saddle": "C–H 1.72 Å", "log10_prefactor": 13.4}, {"step": "CH3C(CH2)NCCHN* → CH3C(CH)NCCHN* + H*", "times": "2", "rev-vdW-DF2": [0.54, 0.75, 7.2, 8.4, 9.3], "r²SCAN+rVV10": [0.6, 0.78, 6.9, 8.2, 9.1], "optB88-vdW": [0.51, 0.77, 7.0, 8.2, 9.1], "RPBE": [0.44, 0.64, 8.4, 9.4, 10.1], "bonds_at_the_saddle": "C–H 1.70 Å", "log10_prefactor": 15.0}, {"step": "CH3C(CH)NCCHN* → CH3C(CH)NC* + HCN*", "times": "2", "rev-vdW-DF2": [0.26, 1.15, 1.9, 4.0, 5.5], "r²SCAN+rVV10": [0.21, 1.18, 1.6, 3.7, 5.2], "optB88-vdW": [0.19, 1.2, 1.4, 3.5, 5.1], "RPBE": [-0.03, 1.08, 2.7, 4.6, 5.9], "bonds_at_the_saddle": "C–C 1.96 Å", "log10_prefactor": 14.1}, {"step": "CH3C(CH)NC* → CH3CCH* + CN*", "times": "2", "rev-vdW-DF2": [0.43, 0.98, 3.0, 4.7, 5.9], "r²SCAN+rVV10": [0.37, 0.94, 3.5, 5.1, 6.3], "optB88-vdW": [0.39, 1.09, 1.8, 3.7, 5.1], "RPBE": [0.35, 1.3, -0.4, 1.9, 3.5], "bonds_at_the_saddle": "N–C 2.06 Å", "log10_prefactor": 13.3}, {"step": "CH3CCH3* → CH3CCH2* + H*", "times": "2", "rev-vdW-DF2": [-0.13, 0.25, 11.3, 11.7, 12.0], "r²SCAN+rVV10": [-0.08, 0.27, 11.1, 11.5, 11.8], "optB88-vdW": [-0.14, 0.27, 11.1, 11.5, 11.8], "RPBE": [-0.11, 0.28, 11.0, 11.4, 11.7], "bonds_at_the_saddle": "C–H 1.75 Å", "log10_prefactor": 13.9}, {"step": "CH3CCH2* → CH3CCH* + H*", "times": "2", "rev-vdW-DF2": [0.71, 1.1, 2.7, 4.5, 5.8], "r²SCAN+rVV10": [0.73, 1.13, 2.4, 4.3, 5.6], "optB88-vdW": [0.72, 1.23, 1.2, 3.3, 4.8], "RPBE": [0.71, 1.24, 1.2, 3.3, 4.7], "bonds_at_the_saddle": "C–H 1.61 Å", "log10_prefactor": 14.2}, {"step": "CH3CCH* → CH3CC* + H*", "times": "4", "rev-vdW-DF2": [0.46, 0.78, 6.2, 7.4, 8.3], "r²SCAN+rVV10": [0.4, 0.72, 6.9, 8.0, 8.8], "optB88-vdW": [0.46, 0.89, 4.9, 6.4, 7.4], "RPBE": [0.34, 1.07, 3.1, 4.9, 6.1], "bonds_at_the_saddle": "C–H 1.78 Å", "log10_prefactor": 14.3}, {"step": "CH3CC* → CH2CC* + H*", "times": "4", "rev-vdW-DF2": [0.53, 0.91, 4.0, 5.5, 6.5], "r²SCAN+rVV10": [0.43, 0.82, 5.0, 6.3, 7.2], "optB88-vdW": [0.71, 1.14, 1.7, 3.5, 4.8], "RPBE": [0.86, 1.29, 0.0, 2.2, 3.7], "bonds_at_the_saddle": "C–H 1.76 Å", "log10_prefactor": 13.5}, {"step": "CH2CC* → CHCC* + H*", "times": "4", "rev-vdW-DF2": [0.18, 0.79, 5.1, 6.4, 7.3], "r²SCAN+rVV10": [0.23, 0.87, 4.2, 5.6, 6.7], "optB88-vdW": [0.18, 0.85, 4.5, 5.8, 6.8], "RPBE": [0.35, 0.99, 2.9, 4.6, 5.8], "bonds_at_the_saddle": "C–H 1.51 Å", "log10_prefactor": 13.3}, {"step": "CN* + H* → HCN*", "times": "2", "rev-vdW-DF2": [-0.12, 0.51, 7.9, 8.8, 9.5], "r²SCAN+rVV10": [-0.09, 0.52, 7.8, 8.8, 9.5], "optB88-vdW": [-0.11, 0.56, 7.3, 8.4, 9.1], "RPBE": [-0.09, 0.56, 7.3, 8.4, 9.1], "bonds_at_the_saddle": "C–H 1.51 Å", "log10_prefactor": 13.3}, {"step": "HCN* → HCN(g)", "times": "4", "rev-vdW-DF2": [1.27, 1.27, 3.6, 5.8, 7.4], "r²SCAN+rVV10": [1.48, 1.48, 1.3, 4.0, 5.8], "optB88-vdW": [1.21, 1.21, 4.3, 6.4, 7.8], "RPBE": [0.67, 0.67, 10.0, 11.1, 11.9], "log10_prefactor": 17.0}, {"step": "2 H* → H2*", "times": "12", "rev-vdW-DF2": [-0.21, 0.22, 11.6, 12.0, 12.3], "r²SCAN+rVV10": [-0.26, 0.16, 12.2, 12.5, 12.7], "optB88-vdW": [-0.2, 0.26, 11.1, 11.6, 11.9], "RPBE": [-0.21, 0.26, 11.1, 11.6, 11.9], "bonds_at_the_saddle": "H–H 1.97 Å", "log10_prefactor": 13.9}, {"step": "H2* → H2(g)", "times": "12", "rev-vdW-DF2": [0.66, 0.66, 8.5, 9.6, 10.3], "r²SCAN+rVV10": [0.83, 0.83, 6.6, 8.0, 9.0], "optB88-vdW": [0.59, 0.59, 9.2, 10.2, 10.8], "RPBE": [0.44, 0.44, 10.8, 11.5, 11.9], "log10_prefactor": 15.3}, {"step": "Co* → Co(s)", "note": "r²SCAN+rVV10's energy is left out, since the adatom's borrowed change with spin wouldn't cancel against the solid's own. That functional's simulation still uses it.", "reaction_energy_eV": {"rev-vdW-DF2": -1.12, "optB88-vdW": -1.08, "RPBE": -0.96}}, {"step": "2 CoSi(s) → Co2Si(s) + Si*", "reaction_energy_eV": {"rev-vdW-DF2": 0.94, "r²SCAN+rVV10": 0.9, "optB88-vdW": 0.84, "RPBE": 0.96}}, {"step": "Co(s) + Si* → CoSi(s)", "reaction_energy_eV": {"rev-vdW-DF2": -1.09, "r²SCAN+rVV10": -0.94, "optB88-vdW": -1.0, "RPBE": -1.05}}]}, {"dose": "SiCl4", "sum": "Co2Si(s) + SiCl4(g) → 2 CoSi(s) + 4 Cl*", "steps": [{"step": "SiCl4(g) → SiCl4*", "rev-vdW-DF2": [-0.63, 0.0, 4.8, 4.8, 4.7], "r²SCAN+rVV10": [-0.74, 0.0, 4.8, 4.8, 4.7], "optB88-vdW": [-0.71, 0.0, 4.8, 4.8, 4.7], "RPBE": [0.26, 0.26, -1.6, -0.9, -0.3]}, {"step": "SiCl4* → SiCl3* + Cl*", "rev-vdW-DF2": [-1.24, 0.52, 7.2, 8.1, 8.8], "r²SCAN+rVV10": [-1.22, 0.64, 5.9, 7.1, 7.9], "optB88-vdW": [-1.18, 0.57, 6.7, 7.7, 8.5], "RPBE": [-0.98, 0.82, 4.1, 5.6, 6.6], "bonds_at_the_saddle": "Si–Cl 2.10 Å", "log10_prefactor": 12.7}, {"step": "SiCl3* → SiCl2* + Cl*", "rev-vdW-DF2": [0.05, 0.12, 11.6, 11.9, 12.0], "r²SCAN+rVV10": [-0.08, 0.09, 11.9, 12.1, 12.2], "optB88-vdW": [0.19, 0.19, 11.1, 11.5, 11.9], "RPBE": [0.22, 0.22, 10.8, 11.3, 11.6], "bonds_at_the_saddle": "Cl–Si 2.69 Å", "log10_prefactor": 12.9}, {"step": "SiCl2* → SiCl* + Cl*", "rev-vdW-DF2": [-0.06, 0.23, 10.1, 10.5, 10.8], "r²SCAN+rVV10": [0.01, 0.23, 10.1, 10.5, 10.8], "optB88-vdW": [-0.06, 0.22, 10.2, 10.6, 10.9], "RPBE": [-0.01, 0.19, 10.5, 10.8, 11.1], "bonds_at_the_saddle": "Cl–Si 3.58 Å", "log10_prefactor": 12.5}, {"step": "SiCl* → Cl* + Si*", "rev-vdW-DF2": [0.03, 0.09, 11.6, 11.8, 11.9], "r²SCAN+rVV10": [-0.03, 0.1, 11.5, 11.7, 11.8], "optB88-vdW": [0.04, 0.09, 11.7, 11.8, 11.9], "RPBE": [-0.03, 0.09, 11.7, 11.8, 11.9], "bonds_at_the_saddle": "Si–Cl 3.07 Å", "log10_prefactor": 12.6}, {"step": "Co2Si(s) + Si* → 2 CoSi(s)", "reaction_energy_eV": {"rev-vdW-DF2": -0.94, "r²SCAN+rVV10": -0.9, "optB88-vdW": -0.84, "RPBE": -0.96}}]}, {"dose": "H2", "sum": "4 CHCC* + 12 H2(g) + 4 Cl* → 4 CH3CHCH2(g) + 4 HCl(g)", "steps": [{"step": "H2(g) → H2*", "times": "12", "rev-vdW-DF2": [-0.66, 0.0, 5.8, 5.7, 5.7], "r²SCAN+rVV10": [-0.83, 0.0, 5.8, 5.7, 5.7], "optB88-vdW": [-0.59, 0.0, 5.8, 5.7, 5.7], "RPBE": [-0.44, 0.0, 5.8, 5.7, 5.7]}, {"step": "H2* → 2 H*", "times": "12", "rev-vdW-DF2": [0.21, 0.43, 9.6, 10.2, 10.7], "r²SCAN+rVV10": [0.26, 0.42, 9.6, 10.3, 10.7], "optB88-vdW": [0.2, 0.46, 9.2, 9.9, 10.4], "RPBE": [0.21, 0.47, 9.1, 9.8, 10.4], "bonds_at_the_saddle": "H–H 1.97 Å", "log10_prefactor": 14.0}, {"step": "CHCC* + H* → CH2CC*", "times": "4", "rev-vdW-DF2": [-0.18, 0.61, 6.4, 7.6, 8.4], "r²SCAN+rVV10": [-0.23, 0.64, 6.2, 7.4, 8.2], "optB88-vdW": [-0.18, 0.67, 5.9, 7.2, 8.0], "RPBE": [-0.35, 0.64, 6.1, 7.4, 8.2], "bonds_at_the_saddle": "C–H 1.51 Å", "log10_prefactor": 13.0}, {"step": "CH2CC* + H* → CH3CC*", "times": "4", "rev-vdW-DF2": [-0.53, 0.38, 8.9, 9.6, 10.1], "r²SCAN+rVV10": [-0.43, 0.39, 8.7, 9.5, 10.0], "optB88-vdW": [-0.71, 0.43, 8.3, 9.1, 9.7], "RPBE": [-0.86, 0.43, 8.4, 9.2, 9.8], "bonds_at_the_saddle": "C–H 1.76 Å", "log10_prefactor": 12.9}, {"step": "CH3CC* + H* → CH3CCH*", "times": "4", "rev-vdW-DF2": [-0.46, 0.32, 9.0, 9.6, 10.0], "r²SCAN+rVV10": [-0.4, 0.32, 9.1, 9.7, 10.1], "optB88-vdW": [-0.46, 0.43, 7.8, 8.6, 9.2], "RPBE": [-0.34, 0.73, 4.7, 6.0, 7.0], "bonds_at_the_saddle": "C–H 1.78 Å", "log10_prefactor": 12.4}, {"step": "CH3CCH* + H* → CH3CHCH*", "times": "4", "rev-vdW-DF2": [-0.79, 0.56, 7.1, 8.1, 8.9], "r²SCAN+rVV10": [-0.83, 0.47, 8.1, 8.9, 9.5], "optB88-vdW": [-0.81, 0.68, 5.8, 7.0, 7.9], "RPBE": [-0.87, 0.77, 4.9, 6.3, 7.3], "bonds_at_the_saddle": "C–H 1.61 Å", "log10_prefactor": 13.0}, {"step": "CH3CHCH* + H* → CH3CHCH2*", "times": "4", "rev-vdW-DF2": [-0.1, 0.9, 3.5, 5.2, 6.3], "r²SCAN+rVV10": [-0.06, 0.9, 3.5, 5.2, 6.4], "optB88-vdW": [-0.11, 0.96, 2.8, 4.6, 5.9], "RPBE": [-0.15, 0.9, 3.5, 5.2, 6.4], "bonds_at_the_saddle": "C–H 1.42 Å", "log10_prefactor": 13.1}, {"step": "CH3CHCH2* → CH3CHCH2(g)", "times": "4", "rev-vdW-DF2": [1.32, 1.32, 4.0, 6.3, 7.8], "r²SCAN+rVV10": [1.47, 1.47, 2.4, 5.0, 6.8], "optB88-vdW": [1.29, 1.29, 4.4, 6.6, 8.1], "RPBE": [0.49, 0.49, 12.9, 13.1, 13.1], "log10_prefactor": 17.9}, {"step": "Cl* + H* → HCl*", "times": "4", "rev-vdW-DF2": [0.93, 1.02, 3.5, 5.3, 6.6], "r²SCAN+rVV10": [0.99, 1.09, 2.8, 4.8, 6.1], "optB88-vdW": [0.93, 1.06, 3.1, 5.0, 6.3], "RPBE": [0.89, 1.0, 3.7, 5.5, 6.8], "bonds_at_the_saddle": "Cl–H 1.53 Å", "log10_prefactor": 14.3}, {"step": "HCl* → HCl(g)", "times": "4", "rev-vdW-DF2": [0.47, 0.47, 10.0, 10.7, 11.2], "r²SCAN+rVV10": [0.57, 0.57, 8.9, 9.8, 10.4], "optB88-vdW": [0.47, 0.47, 10.0, 10.7, 11.2], "RPBE": [0.04, 0.04, 13.0, 13.1, 13.1], "log10_prefactor": 14.8}]}]}, "competing_reactions": {"fastest_steps_of_each_reactant_and_ligand": {"Co(iPr-dad)2*": [{"step": "Co(iPr-dad)2* → Co(iPr-dad)* + iPr-dad*", "values": "as above"}, {"step": "Co(iPr-dad)2* → Co(CH3CH(CH3)NCHCNCH(CH3)CH3)(iPr-dad)* + H*", "rev-vdW-DF2": [-2.06, 0.82, 7.6, 8.9, 9.9], "r²SCAN+rVV10": [-2.1, 0.99, 5.7, 7.4, 8.6], "optB88-vdW": [-1.91, 0.85, 7.3, 8.6, 9.6], "RPBE": [-1.4, 0.31, 13.0, 13.1, 13.1], "bonds_at_the_saddle": "C–H 1.79 Å", "log10_prefactor": 16.1}, {"step": "Co(iPr-dad)2* → Co(iPr-dad)2(g)", "rev-vdW-DF2": [2.17, 2.17, 0.0, 4.0, 6.7], "r²SCAN+rVV10": [2.12, 2.12, 0.5, 4.4, 7.1], "optB88-vdW": [2.29, 2.29, -1.3, 2.9, 5.8], "RPBE": [-0.75, 0.0, 13.0, 13.1, 13.1], "log10_prefactor": 23.0}], "SiCl4*": [{"step": "SiCl4* → SiCl4(g)", "rev-vdW-DF2": [0.63, 0.63, 9.9, 10.9, 11.5], "r²SCAN+rVV10": [0.74, 0.74, 8.7, 9.9, 10.7], "optB88-vdW": [0.71, 0.71, 9.0, 10.2, 10.9], "RPBE": [-0.26, 0.0, 13.0, 13.1, 13.1], "log10_prefactor": 16.4}, {"step": "SiCl4* → SiCl3* + Cl*", "values": "as above"}], "H2*": [{"step": "H2* → 2 H*", "values": "as above"}, {"step": "H2* → H2(g)", "values": "as above"}], "iPr-dad*": [{"step": "iPr-dad* → CH3CH(CH3)NCHCNCH(CH3)CH3* + H*", "values": "as above"}, {"step": "iPr-dad* → iPr-dad(g)", "rev-vdW-DF2": [2.8, 2.8, -9.3, -4.2, -0.6], "r²SCAN+rVV10": [3.16, 3.16, -13.2, -7.4, -3.4], "optB88-vdW": [2.74, 2.74, -8.7, -3.7, -0.2], "RPBE": [0.53, 0.53, 13.0, 13.1, 13.1], "log10_prefactor": 20.4}]}, "the_precursor_alone": {"about": "One dose and purge of the precursor on the clean face at 400 °C, in rev-vdW-DF2's simulation.", "gases_given_off_less_taken_up_per_nm2": {"H2(g)": 16, "HCN(g)": 5.3, "Co(iPr-dad)2(g)": -1.3, "CH3CH(CH3)NCCHNC(CH3)CH3(g)": 0.043, "iPr-dad(g)": 0.0052}, "left_on_each_nm2": {"CHCC*": 5.2, "C2*": 0.15}, "one_of_its_routes": "CoSi(s) + Co(iPr-dad)2(g) → Co2Si(s) + 4 HCN(g) + 4 CHCC* + 12 H2(g)", "steps": [{"step": "Co(iPr-dad)2(g) → Co(iPr-dad)2*", "values": "as above"}, {"step": "Co(iPr-dad)2* → Co(iPr-dad)* + iPr-dad*", "values": "as above"}, {"step": "Co(iPr-dad)* → Co(CH3CH(CH3)NCHCNCH(CH3)CH3)* + H*", "values": "as above"}, {"step": "Co(CH3CH(CH3)NCHCNCH(CH3)CH3)* → Co* + CH3CH(CH3)NCHCNCH(CH3)CH3*", "values": "as above"}, {"step": "iPr-dad* → CH3CH(CH3)NCHCNCH(CH3)CH3* + H*", "values": "as above"}, {"step": "CH3CH(CH3)NCHCNCH(CH3)CH3* → CH3CH(CH3)NCCHNC(CH3)CH3* + H*", "times": "2", "values": "as above"}, {"step": "CH3CH(CH3)NCCHNC(CH3)CH3* → CH3CH(CH3)NCCHN* + CH3CCH3*", "times": "2", "values": "as above"}, {"step": "CH3CH(CH3)NCCHN* → CH3C(CH3)NCCHN* + H*", "times": "2", "values": "as above"}, {"step": "CH3C(CH3)NCCHN* → CH3C(CH2)NCCHN* + H*", "times": "2", "values": "as above"}, {"step": "CH3C(CH2)NCCHN* → CH3C(CH)NCCHN* + H*", "times": "2", "values": "as above"}, {"step": "CH3C(CH)NCCHN* → CH3C(CH)NC* + HCN*", "times": "2", "values": "as above"}, {"step": "CH3C(CH)NC* → CH3CCH* + CN*", "times": "2", "values": "as above"}, {"step": "CH3CCH3* → CH3CCH2* + H*", "times": "2", "values": "as above"}, {"step": "CH3CCH2* → CH3CCH* + H*", "times": "2", "values": "as above"}, {"step": "CH3CCH* → CH3CC* + H*", "times": "4", "values": "as above"}, {"step": "CH3CC* → CH2CC* + H*", "times": "4", "values": "as above"}, {"step": "CH2CC* → CHCC* + H*", "times": "4", "values": "as above"}, {"step": "CN* + H* → HCN*", "times": "2", "values": "as above"}, {"step": "HCN* → HCN(g)", "times": "4", "values": "as above"}, {"step": "2 H* → H2*", "times": "12", "values": "as above"}, {"step": "H2* → H2(g)", "times": "12", "values": "as above"}, {"step": "Co* → Co(s)", "values": "as above"}, {"step": "2 CoSi(s) → Co2Si(s) + Si*", "values": "as above"}, {"step": "Co(s) + Si* → CoSi(s)", "values": "as above"}]}, "by_thermodynamics": {"about": "Each reactant's most favourable overall reaction by itself or with the film, whatever its rate, among the calculated solids and this network's gases, by rev-vdW-DF2's free energy at 300 °C.", "Co(iPr-dad)2": {"reaction": "7 CoSi(s) + Co(iPr-dad)2(g) → 4 Co2Si(s) + Si3N4(s) + 8 C(s) + 8 CH4(g)", "electronic energy, and free energy at 200, 300 and 400 °C with each gas at 1 bar, in eV": {"rev-vdW-DF2": [-10.19, -14.91, -15.75, -16.57], "r²SCAN+rVV10": [-11.01, -15.74, -16.58, -17.4], "optB88-vdW": [-11.07, -15.79, -16.63, -17.46], "RPBE": [-9.34, -14.06, -14.9, -15.73]}, "agreement": "The functionals agree on the sign at 300 °C, where they differ by up to 1.73 eV, or 11% of its mean size."}, "SiCl4": "none", "H2": "none"}, "decomposition_in_the_gas": {"method": "Single points in Gaussian bases in our DFT code, on PBE0-D3(BJ) structures, for the single steps that a search with the learned potential OrbMol-v2 found likeliest. Saddles have transition-state theory's rates, and bonds that break without one a ceiling, from rejoining at every collision. The rates are for 10 Pa of the vapour in 100 Pa of N2, and are forward ones alone, so less is lost where the products rejoin. Surfaces, chains and routes of several steps aren't counted, and can be far faster. Against 5 measured rates of silanes' and aluminium alkyls' eliminations at high pressure, the rates were off by a mean factor of 18.1 in ωB97M-V, 19.8 in PBE0-D3(BJ) and 86.0 in r²SCAN-D4. As free-energy barriers, in ωB97M-V, 8 differences between them of over 0.2 eV (0.68 on average) were 29% off, and 100% had the right sign. So ωB97M-V missed our pass mark (tenfold, with differences under 50% off and 85% right in sign). No transition metal's rate was checked, nor the slowing at low pressure. These rates aren't in the simulation.", "Co(iPr-dad)2": {"fastest_at_400_°C": "Co(iPr-dad)2 → Co(CH3CH(CH3)NCHCHNCHCH3)(iPr-dad) + CH3", "doubts": ["The total lacks Co(iPr-dad)2 → Co(CH3CH(CH3)NCHCHNH)(iPr-dad) + CH3CHCH2, which has no rate but may be faster."], "log10 of a ceiling on the calculated channels' forward rate per second at 200, 300 and 400 °C": {"ωB97M-V": [-4.6, -0.4, 2.6], "PBE0-D3(BJ)": [-3.8, 0.3, 3.2], "r²SCAN-D4": [-2.3, 1.6, 4.3], "ωB97M(2)": [-4.8, -0.5, 2.5]}}, "SiCl4": {"fastest_at_400_°C": "SiCl4 → SiCl3 + Cl", "log10 of a ceiling on the calculated channels' forward rate per second at 200, 300 and 400 °C": {"ωB97M-V": [-33.7, -25.2, -19.3], "PBE0-D3(BJ)": [-31.8, -23.6, -18.0], "r²SCAN-D4": [-31.6, -23.5, -17.9], "ωB97M(2)": [-33.3, -24.9, -19.1], "CCSD(T)": [-32.7, -24.4, -18.6]}}, "H2": {"fastest_at_400_°C": "H2 → 2 H", "log10 of a ceiling on the calculated channels' forward rate per second at 200, 300 and 400 °C": {"ωB97M-V": [-39.8, -31.6, -25.8], "PBE0-D3(BJ)": [-38.0, -30.1, -24.5], "r²SCAN-D4": [-39.4, -31.3, -25.6], "ωB97M(2)": [-39.8, -31.6, -25.8], "CCSD(T)": [-40.2, -31.9, -26.1]}}}}, "simulated_growth": {"about": "Simulated every 25 °C. Growth is the metal's atoms a nm² in the last cycle, and counts from 0.15. It's unlimited, as in chemical vapour deposition, if it's over 30 or if a dose of the precursor by itself still deposits over a quarter as much after 200 to 1,900 s of it, on the shared steps, which lack any traps or routes that this cycle's add. That deposit may then still be changing, by tenfold or more. What one reactant deposits otherwise is named at about that share, and etching is a net loss of the metal. Such rates assume an endless supply of gas. Self-limited growth needn't be saturated, since the cycle may clear the residues that stop a reactant by itself. A window is where growth is self-limited, the metal's share of the deposit is within 9 at.% of the film's, the precursor doesn't go on depositing with its residues, and no foreign solid is named. One is named only if it's favoured at the end of every dose (in unlimited growth, of the precursor's), among the elements and the incomplete set of compounds, nearly all binary, that were calculated. The face also has to hold over one atom a nm² of each of its foreign elements, even if only in whole ligands, so a solid may be favoured within a window too. Of several, the one that gains most for each of its atoms is named, though another may be more stable. Wherever growth passed those tests as self-limited, up to five cycles were also run with the precursor's dose 100 times as long, and likewise with that of any co-reactant with Al or Zn. The precursor's part of a deposit is its metal, and that co-reactant's is all the rest. Unless that part was then under 4.5 atoms a nm², or under 7.5 times the usual growth, whole runs followed with the dose 10 and 100 times as long, and one that swings gives its mean. A rise from one length to the next is steep if each usual dose's length adds over 0.15 atoms a nm², and over a quarter of the usual growth. Growth doesn't count as self-limited where that part passes 45 atoms a nm² (80 for the precursor on a metal, with a co-reactant of Si or B, or with one of Al or Zn where the precursor alone deposits under 0.15) with or after a steep rise, even if it then levels off. Where the hundredfold dose gave under 45, but over 13.5 and over 22.5 times the usual growth, a dose 1,000 times as long was run too, which counts only if its own rise is steep. All those runs start from the clean face, which a longer dose can poison sooner, so a rise can be missed. The amounts are given up to 400 °C, and not for the further runs. All four functionals put every checked deposition from a halide, a carbonyl or RuO4 too far uphill, by about half of its enthalpy's mean size, so a lack of growth, or etching, may be false even where they agree.", "doubt": "At 450 °C in rev-vdW-DF2; 225 and 400 °C in optB88-vdW the deposit's ratio of Si to Co is over an eighth off 1, so some or all of it is another silicide or the metal, though it counts as CoSi. The precursor's carbon has no sink in the model's main runs, so any that stays shuts the face, and limits the growth by assumption. A lack of deposition by the precursor alone, or a window's upper end, is therefore no sign that it's stable. In the other limit, if its carbon can also become graphite with no barrier, which may be too easy, the precursor alone first goes on depositing at 275 °C in rev-vdW-DF2. Only bare C atoms and chains become graphite, so any other fragments can jam the face, and delay that by over 100 K. Growth counts as self-limited at 575 °C in optB88-vdW, but may not be saturated, since at up to 100 K less the deposit rises steeply with a longer dose. Whether rev-vdW-DF2 has a window rests on which adsorbates are assumed to crowd each other.", "rev-vdW-DF2": {"outcomes": {"50 to 100 °C": "no growth of CoSi, with solid Si3N4 favoured", "125 to 150 °C": "self-limited growth, off the film's composition, with solid C favoured", "175 °C": "self-limited growth, off the film's composition, with solid Si3N4 favoured", "200 °C": "self-limited growth, with solid C favoured", "225 to 450 °C": "self-limited growth", "475 to 600 °C": "self-limited growth, off the film's composition", "625 °C": "no growth of CoSi", "650 °C": "etching"}, "°C": [100, 150, 200, 250, 300, 350, 400], "Co in a cycle": [0.06, 0.36, 1.0, 1.3, 1.3, 1.3, 1.3], "Si in a cycle": [0.06, 0.054, 0.75, 1.3, 1.3, 1.3, 1.3], "Co from the precursor alone, with no sink for its carbon": [0.021, 0.016, 0, 0, 0, 0, 0], "Co from the precursor alone, if its residues can form solids, and its carbon graphite, with no barrier": [0.021, 0.016, 0.0053, 0.84, 1.7, 8.8], "still_changing_in_the_last_cycle": "125 to 150 °C", "C left in broken ligands by its first dose": [14, 14, 15, 16, 16, 16, 16], "at_100_°C_where_the_cycles_give_no_growth": {"left_on_each_nm2": {"Cl*": 4.1, "CH3C(CH)NCCHN*": 1.1, "Co(CH3CH(CH3)NCHCNCH(CH3)CH3)*": 0.71, "SiCl3*": 0.55}}}, "r²SCAN+rVV10": {"outcomes": {"50 to 200 °C": "no growth of CoSi, with solid Si3N4 favoured", "225 °C": "self-limited growth, off the film's composition, with solid Si3N4 favoured", "250 °C": "self-limited growth, with solid Si3N4 favoured; a dose converts or removes nearly all of the main solid within reach, so the amounts may depend on that assumed depth", "275 to 550 °C": "self-limited growth", "575 to 625 °C": "etching", "650 °C": "etching; a dose converts or removes nearly all of the main solid within reach, so the amounts may depend on that assumed depth"}, "°C": [100, 150, 200, 250, 300, 350, 400], "Co in a cycle": [0, 0.055, 0.75, 1.2, 1.2, 1.2], "Si in a cycle": [0, 0.021, 0.11, 1.1, 1.2, 1.2, 1.2], "Co from the precursor alone, with no sink for its carbon": [0, 0, 0, 0, 0, 0], "Co from the precursor alone, if its residues can form solids, and its carbon graphite, with no barrier": [0, 0, 0.011, 0, 0.66, 1.7, 10], "still_changing_in_the_last_cycle": "175 °C", "C left in broken ligands by its first dose": [14, 14, 14, 14, 15, 14, 15], "at_200_°C_where_the_cycles_give_no_growth": {"left_on_each_nm2": {"Si*": 9.9, "CH3C(CH)N*": 3.9, "Cl*": 0.87, "SiCl*": 0.3}, "most_limiting_step": "CH3C(CH3)NH* → CH3C(CH3)NH(g), in the dose and purge of H2. Its barrier on the bare face is 1.96 eV. Made ten times faster both ways, it raises the growth a few cycles later from 0.055 to 0.19, the most of 56 tried that pile up no residue. Over the last 20 of 200 more cycles the mean growth is 0.2 with that haste, and 0.055 without."}}, "optB88-vdW": {"outcomes": {"50 to 100 °C": "no growth of CoSi, with solid Si3N4 favoured", "125 °C": "self-limited growth, off the film's composition, with solid Si3N4 favoured", "150 °C": "self-limited growth, off the film's composition, with solid C favoured", "175 °C": "self-limited growth, off the film's composition, with solid Si3N4 favoured", "200 °C": "self-limited growth, off the film's composition", "225 to 400 °C": "self-limited growth", "425 to 500 °C": "self-limited growth, off the film's composition", "525 to 550 °C": "growth, off the film's composition; the deposit rises steeply with a longer dose of Co(iPr-dad)2, to several layers", "575 °C": "self-limited growth, off the film's composition", "600 to 625 °C": "etching", "650 °C": "etching; a dose converts or removes nearly all of the main solid within reach, so the amounts may depend on that assumed depth"}, "°C": [100, 150, 200, 250, 300, 350, 400], "Co in a cycle": [0.04, 0.72, 1.1, 1.4, 1.4, 1.4, 1.4], "Si in a cycle": [0, 0.04, 0.66, 1.3, 1.3, 1.3, 1.1], "Co from the precursor alone, with no sink for its carbon": [0.015, 0.029, 0, 0, 0, 0, 0.013], "Co from the precursor alone, if its residues can form solids, and its carbon graphite, with no barrier": [0.015, 0.029, 0, 0.0064, 0.5, 1.6, 4.6], "C left in broken ligands by its first dose": [14, 14, 13, 16, 16, 16, 16], "at_100_°C_where_the_cycles_give_no_growth": {"left_on_each_nm2": {"Cl*": 4.5, "CH3CH(CH3)NCCHN*": 1.5, "CH3C(CH)NCCHN*": 0.91, "CoCl2*": 0.46}, "most_limiting_step": "CH3C(CH)NCCHN* → CH3C(CH)NC* + HCN*, in the dose and purge of SiCl4. Its barrier on the bare face is 1.20 eV. Made ten times faster both ways, it raises the growth a few cycles later from 0.04 to 0.09, the most of 24 tried that pile up no residue. Over the last 20 of 200 more cycles the mean growth is 0.1 with that haste, and 0.038 without."}}, "RPBE": {"outcomes": {"50 to 650 °C": "no growth of CoSi"}, "°C": [100, 150, 200, 250, 300, 350, 400], "Co in a cycle": [0, 0, 0, 0, 0, 0, 0], "Si in a cycle": [0, 0, 0, 0, 0, 0, 0], "Co from the precursor alone, with no sink for its carbon": [0, 0, 0, 0, 0, 0, 0], "Co from the precursor alone, if its residues can form solids, and its carbon graphite, with no barrier": [0, 0, 0, 0, 0, 0, 0], "C left in broken ligands by its first dose": [0, 0, 0, 0, 0, 0, 0], "at_400_°C_where_the_cycles_give_no_growth": {"left_on_each_nm2": {}, "most_limiting_step": "None was confirmed. Making SiCl4* → SiCl3* + Cl* ten times faster both ways raises the growth a few cycles later from 1.8e-06 to 1.7e-05, the most of 6 tried that pile up no residue, but that gain fades. Over the last 20 of 200 more cycles the mean growth is 4.7e-07 with that haste, and 1e-06 without. No other step was followed so long."}}, "rev-vdW-DF2, if every adsorbate crowds every other": {"50 to 75 °C": "no growth of CoSi, with solid Si3N4 favoured", "100 °C": "no growth of CoSi, with solid C favoured", "125 °C": "self-limited growth, off the film's composition, with solid C favoured", "150 °C": "no growth of CoSi, with solid C favoured", "175 to 625 °C": "self-limited growth, off the film's composition", "650 °C": "unlimited growth, off the film's composition, with solid C favoured"}, "rev-vdW-DF2, if a metal atom can join or leave the film with one halogen, as at a kink": {"50 to 100 °C": "no growth of CoSi, with solid Si3N4 favoured", "125 °C": "self-limited growth, off the film's composition, with solid Si3N4 favoured", "150 to 175 °C": "self-limited growth, with solid Si3N4 favoured", "200 °C": "self-limited growth, with solid C favoured", "225 to 450 °C": "self-limited growth", "475 to 600 °C": "self-limited growth, off the film's composition", "625 °C": "no growth of CoSi", "650 °C": "etching"}}, "one_simulated_cycle": {"about": "Cycle 36 of rev-vdW-DF2's simulation at 325 °C, on each nm². Only the largest amounts are given.", "doses": [{"dose": "Co(iPr-dad)2", "gases_given_off_less_taken_up": {"H2(g)": 16, "HCN(g)": 5.3, "Co(iPr-dad)2(g)": -1.3, "CH3CH(CH3)NCCHNC(CH3)CH3(g)": 0.024}, "left_after_its_purge": {"CHCC*": 5.2, "C2*": 0.071}, "change_in_solids": {"CoSi(s)": -1.3, "Co2Si(s)": 1.3}}, {"dose": "SiCl4", "gases_given_off_less_taken_up": {"SiCl4(g)": -1.3, "SiCl2(g)": 0.016, "HCl(g)": 0.012, "HCN(g)": 0.0053}, "left_after_its_purge": {"CHCC*": 5.2, "Cl*": 4.9, "CoCl2*": 0.18, "C2*": 0.094}, "change_in_solids": {"CoSi(s)": 2.8, "Co2Si(s)": -1.5}}, {"dose": "H2", "gases_given_off_less_taken_up": {"H2(g)": -16, "HCl(g)": 5.2, "CH3CHCH2(g)": 4.8, "CH3CCH(g)": 0.39, "C2H4(g)": 0.12, "CH4(g)": 0.023, "CH3CH2CH3(g)": 0.015}, "left_after_its_purge": {}, "change_in_solids": {"Co2Si(s)": 0.17, "CoSi(s)": -0.17}}]}, "simulated_window_up_to_400_°C": {"rev-vdW-DF2": "225 to 400 °C", "r²SCAN+rVV10": "275 to 400 °C", "optB88-vdW": "225 to 400 °C", "RPBE": "none", "agreement": "The functionals disagree on whether there is one.", "rev-vdW-DF2, if every adsorbate crowds every other": "none", "rev-vdW-DF2, if a metal atom can join or leave the film with one halogen, as at a kink": "225 to 400 °C", "what the precursor's own deposition leaves of each window if its carbon can also become graphite with no barrier": {"rev-vdW-DF2": "225 to 275 °C", "r²SCAN+rVV10": "275 °C", "optB88-vdW": "225 to 275 °C"}, "caveat": "Within rev-vdW-DF2's window, a long dose of the precursor by itself favours solid C. It might go on decomposing on that solid, which the model can't show, so a real window may end far lower.", "solids_within_a_cycle": "At 325 °C rev-vdW-DF2 favours solid C after Co(iPr-dad)2, by 0.91 eV an atom; and C after SiCl4, by 0.85 eV an atom. The model keeps such atoms on top, for another dose to remove, so a real film may be less pure, or that solid.", "self-limited growth, without the window's other conditions": {"rev-vdW-DF2": "125 to 400 °C", "r²SCAN+rVV10": "225 to 400 °C", "optB88-vdW": "125 to 400 °C", "RPBE": "none"}}}